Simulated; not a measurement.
{"material": "amorphous Si₇₃Al₂₇ oxynitride with 58% N", "nominal_atomic_percent": {"Al": 11.04, "N": 34.29, "O": 24.83, "Si": 29.85}, "how_its_cells_were_made": "The learned potential PET-MAD-S 1.6 cooled 6 melts of about 100 atoms (starting temperature 3700 to 4400 K) at 82 to 96 K/ps, with its pressure corrected to DFT's, to 45% of their starting temperature, and then to 300 K in a few ps. VASP, in r²SCAN+rVV10 without spin, then relaxed each glass's atoms and volume at 0 K. Springs kept the hot anions from pairing. So fast a quench leaves more disorder than a real glass has, and the composition may really crystallise or unmix.", "cell": "Number 6 of 6. One cell's values scatter about the glass's.", "atoms_in_the_cell": {"Al": 11, "N": 35, "O": 26, "Si": 31}, "structure": {"method": "A learned potential's quench, last relaxed in r²SCAN+rVV10 by our DFT code.", "cubic_cell_side_angstrom": 10.529, "positions_angstrom": {"Al": [[2.7, 4.8, 0.87], [7.25, 1.33, 2.47], [6.79, 8.07, 9.67], [3.88, 1.54, 9.77], [3.27, 2.87, 4.42], [8.13, 3.73, 2.13], [0.99, 3.88, 2.76], [0.3, 9.49, 9.56], [9.38, 3.25, 4.64], [9.75, 7.33, 10.5], [3.18, 0.65, 1.99]], "N": [[4.08, 10.24, 9.3], [3.8, 2.03, 1.06], [2.7, 6.27, 7.66], [3.84, 9.62, 1.37], [6.51, 9.12, 8.14], [5.33, 2.59, 9.09], [7.69, 2.77, 3.69], [2.76, 7.25, 4.63], [6.58, 2.74, 1.28], [6.28, 3.22, 6.2], [2.39, 5.08, 2.69], [1.34, 2.56, 3.93], [9.76, 4.77, 9.05], [0.35, 10.27, 2.98], [6.08, 10.51, 2.81], [9.83, 9.5, 5.46], [8.65, 9.07, 2.78], [8.43, 0.67, 7.22], [10.5, 7.31, 3.76], [9.14, 3.74, 6.42], [3.88, 1.92, 5.95], [10.45, 2.1, 8.6], [4.89, 3.31, 3.45], [9.77, 4.48, 3.23], [4.48, 9.58, 4.96], [8.21, 6.99, 9.72], [1.6, 0.11, 10.38], [7.15, 10.31, 5.36], [6.5, 8.41, 0.98], [7.02, 5.13, 4.86], [4.5, 4.52, 0.56], [6.5, 7.95, 3.92], [5.06, 6.91, 6.12], [1.75, 0.09, 5.34], [0.92, 10.21, 7.95]], "O": [[4.86, 4.96, 8.22], [10.29, 6.03, 1.1], [10.17, 8.88, 0.72], [6.92, 4.67, 9.82], [9.73, 1.43, 4.82], [1.08, 8.08, 6.32], [3.11, 4.63, 5.32], [4.97, 7.46, 8.89], [9.07, 3.74, 0.74], [5.62, 0.73, 7.35], [9.25, 10.3, 9.57], [8.77, 0.93, 1.62], [1.27, 3.89, 7.32], [0.82, 5.65, 5.63], [4.85, 5.98, 3.61], [3.62, 8.79, 7.15], [8.15, 6.49, 2.35], [7.91, 2.01, 9.41], [7.53, 5.56, 7.53], [1.82, 5.59, 10.09], [3.36, 1.06, 3.66], [0.41, 7.62, 9.17], [6.19, 0.41, 0.2], [2.62, 2.06, 8.71], [2.7, 8.02, 9.96], [1.09, 3.73, 0.92]], "Si": [[2.99, 9.57, 10.4], [7.56, 4.43, 6.39], [6.57, 1.91, 10.24], [9.71, 6.11, 2.77], [0.79, 9.67, 6.4], [10.35, 4.48, 0.16], [6.06, 9.61, 4.25], [3.44, 0.43, 5.19], [1.35, 1.1, 8.83], [8.77, 0.27, 5.63], [10.25, 3.62, 7.79], [8.13, 5.48, 9.06], [1.91, 6.88, 9.13], [9.97, 8.96, 3.84], [3.9, 8.13, 5.65], [4.46, 6.42, 7.68], [3.29, 5.76, 3.92], [5.56, 9.83, 1.31], [4.9, 3.18, 1.69], [0.78, 0.96, 4.17], [4.78, 9.14, 8.29], [9.61, 10.1, 1.77], [6.94, 10.37, 7.11], [1.11, 7.12, 5.04], [2.03, 5.08, 6.57], [5.18, 2.24, 7.04], [6.28, 3.53, 4.43], [5.98, 6.49, 4.69], [7.37, 7.98, 2.41], [5.34, 4.29, 9.63], [9.06, 1.11, 8.72]]}}, "density": {"method": "The volume that VASP's r²SCAN+rVV10 gave after the learned potential's quench.", "known_error": "It was 4% from the measured density (root mean square) in 45 oxide glasses and dense films.", "g_per_cm3": 2.95}, "thermal_conductivity": {"method": "Calculated by the harmonic theory of Allen and Feldman, in r²SCAN+rVV10 without spin, by our plane-wave PAW DFT code. That relaxed the cell's atoms again at its volume, to 0.003 eV/Å, and found its force constants by perturbation theory, at 500 eV and Γ. They were interpolated to 4×4×4 wavevectors, with the long-ranged forces of the Born charges. A mode's diffusivity sums its couplings to the others by the heat flux, and we gave that sum's delta function a Gaussian's standard deviation of 1.7 meV, which is four spacings of the lower half of the modes. The modes have Bose–Einstein statistics, and the structure is frozen at every temperature. Anharmonicity, the long free paths of sound waves, any electrons' heat and a film's interfaces are left out.", "known_error": "It usually reads low, and it failed its check on films. For about 55 bulk oxide glasses at room temperature, it gave a median 0.8 of the measured value, and 0.65 to 1.1 for eight in ten. About a quarter of those were measured as diffusivities, which we multiplied by our own heat capacities. For 19 oxide and nitride films the median was 0.8 too, but that range was 0.5 to 1.6, and it predicted the changes between one laboratory's films no better than assuming none. In–Zn and In–Ga–Zn oxides read 0.45 to 0.75, and no oxide of Hf or Zr could be checked. Other temperatures are nearly unchecked, and the cold values can be much lower still, as Si₃N₄'s was at 100 K.", "at_300_k_w_per_m_k": 1.23, "along_x_y_and_z_at_300_k_w_per_m_k": [1.27, 1.21, 1.22], "by_temperature_w_per_m_k": {"100 K": 0.467, "150 K": 0.741, "200 K": 0.953, "250 K": 1.11, "300 K": 1.23, "400 K": 1.4, "500 K": 1.5, "600 K": 1.56}}, "dielectric_response": {"method": "Perturbation theory in r²SCAN+rVV10 by our DFT code, on a shifted 2×2×2 mesh, with the ions' part from the harmonic modes at Γ. One soft mode can dominate that part in a cell.", "known_error": "These weren't themselves checked against measurements. In 356 oxide cells both constants were a median 2% above those of a method in VASP, whose static constant erred by about 25% against measured oxides. That one was 1.6 to 1.8 times too high for five of nine films with much La or Zr, and only 0.4 to 0.6 of the four highest measured constants, those of Nb₂O₅, SrTa₂O₆, LaLuO₃ and a bismuth borate.", "electronic_dielectric_constant": 3.46, "static_dielectric_constant": 9.21, "mean_born_charges_e": {"Al": 2.8, "N": -2.31, "O": -1.96, "Si": 3.26}}, "run_times": ["r²SCAN+rVV10 relaxation, perturbation theory with a field and Allen–Feldman sums in our DFT code (103 atoms): 387 s on 16 vCPUs (AMD EPYC)."]}